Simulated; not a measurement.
{"formula": "Tl2PbZrSe4", "space_group": "C2/c", "property": "Seebeck coefficient against doping and temperature", "of": {"carriers": "electrons"}, "method": {"name": "Boltzmann equation at a constant relaxation time, on r²SCAN's bands with spin–orbit coupling and without rVV10", "program": "The DFT code and BoltzTraP2 26.3.1", "known_error": "In our tests on 18 doped crystals with gaps under 1 eV in r²SCAN, it missed 76 measured coefficients by 24 μV/K in the median, and nine in ten by under 100."}, "notes": ["BoltzTraP2 interpolated the bands from 199 k-points that symmetry leaves distinct, and misses further points near the edges by about 4 meV.", "The undoped values hang on the gap, and the coefficient above all on the assumption that electrons and holes have the same relaxation time. At 300 and 600 K they hold only for a perfect crystal, since a real one's defects can outnumber so few carriers. At 300 K the coefficient can be tens of μV/K off, since the sums count no state over 18 kT from the Fermi level.", "Each mass is that of one parabolic band with as many electrons and the same conductivity or Seebeck coefficient. Those are of the electrons alone, and count the undoped crystal's own among them.", "The values without an axis are for grains of all orientations side by side. In so low a symmetry the axes are the conductivity's principal ones, which are found anew at each doping and temperature.", "While one sign of carrier conducts, the coefficient depends on how the relaxation time changes with energy, and not on its length. The second set of values has scattering in proportion to the density of states, which in doped crystals missed measurements by more, nearly always falling short, and sometimes had the wrong sign.", "Doping only moves the Fermi level in the static crystal's bands, which is crude at 10²¹ per cm³. Phonon drag and polarons are left out, and whether the crystal can be so doped or so heated isn't calculated.", "The remaining notes are on the crystal's structure and ground state.", "Without spin–orbit coupling, the gap in r²SCAN+rVV10 of a compound of Pb, Bi or Po can be far wider than the real one, as it is in PbTe and Bi₂Te₃.", "With spin–orbit coupling a gap in r²SCAN+rVV10 is usually too narrow, so it needn't be nearer the real one than the gap without."], "caution": "Some of these results are doubtful; see the notes after them.", "structure": {"cell": {"a": 15.898, "b": 8.495, "c": 7.043, "beta": 109.02}, "sites": [["Tl", "8f", 0.2482, 0.1258, 0.2303], ["Pb", "4e", 0, 0.8772, 0.25], ["Zr", "4e", 0, 0.3761, 0.25], ["Se", "8f", 0.1002, 0.3954, 0.0032], ["Se", "8f", 0.1091, 0.1554, 0.4685]], "relaxed_in": "r²SCAN+rVV10", "starting_structure": "a measured one from the Crystallography Open Database"}, "values": {"net_doping_per_cm3": [1e+18, 1e+19, 1e+20, 1e+21], "seebeck_coefficient_microvolt_per_K": {"300 K": [-375, -187, -56, -20], "600 K": [-469, -278, -120, -42], "900 K": [-212, -346, -180, -65]}, "seebeck_coefficient_with_scattering_by_density_of_states_microvolt_per_K": {"300 K": [-323, -142, -16, 41], "600 K": [-406, -216, -45, 73], "900 K": [-95, -265, -92, 57]}, "seebeck_coefficient_by_axis_microvolt_per_K": {"best conducting": {"300 K": [-375, -187, -57, -16], "600 K": [-470, -278, -119, -35], "900 K": [-232, -345, -176, -57]}, "second": {"300 K": [-371, -183, -50, -37], "600 K": [-463, -272, -118, -59], "900 K": [-225, -346, -183, -79]}, "third": {"300 K": [-379, -192, -61, -8], "600 K": [-474, -284, -125, -35], "900 K": [-164, -349, -184, -64]}}, "conductivity_over_relaxation_time_1e18_per_ohm_m_s": {"300 K": [0.072, 0.71, 6.0, 22], "600 K": [0.064, 0.62, 5.1, 19], "900 K": [0.081, 0.45, 3.6, 15]}, "conductivity_over_relaxation_time_by_axis_1e18_per_ohm_m_s": {"best conducting": {"300 K": [0.11, 1.1, 9.1, 32], "600 K": [0.095, 0.93, 7.6, 27], "900 K": [0.12, 0.66, 5.4, 21]}, "second": {"300 K": [0.062, 0.6, 4.7, 20], "600 K": [0.052, 0.51, 3.9, 16], "900 K": [0.065, 0.36, 2.9, 13]}, "third": {"300 K": [0.047, 0.47, 4.3, 15], "600 K": [0.044, 0.43, 3.7, 13], "900 K": [0.063, 0.32, 2.6, 11]}}, "undoped_seebeck_coefficient_microvolt_per_K": {"300 K": 122, "600 K": 87, "900 K": 118}, "undoped_seebeck_coefficient_with_scattering_by_density_of_states_microvolt_per_K": {"300 K": 285, "600 K": 188, "900 K": 185}, "undoped_seebeck_coefficient_by_axis_microvolt_per_K": {"best conducting": {"300 K": 175, "600 K": 120, "900 K": 151}, "second": {"300 K": 75, "600 K": 72, "900 K": 100}, "third": {"300 K": 74, "600 K": 41, "900 K": 75}}, "undoped_conductivity_over_relaxation_time_1e18_per_ohm_m_s": {"300 K": 3.9e-06, "600 K": 0.0052, "900 K": 0.075}, "undoped_conductivity_over_relaxation_time_by_axis_1e18_per_ohm_m_s": {"best conducting": {"300 K": 5.5e-06, "600 K": 0.0074, "900 K": 0.11}, "second": {"300 K": 3.2e-06, "600 K": 0.0042, "900 K": 0.059}, "third": {"300 K": 3e-06, "600 K": 0.004, "900 K": 0.059}}, "undoped_carriers_of_each_sign_per_cm3": {"300 K": 24000000000000.0, "600 K": 3.5e+16, "900 K": 6.2e+17}, "fermi_level_above_the_conduction_band_bottom_eV": {"300 K": [-0.05, 0.03, 0.18, 0.4], "600 K": [-0.15, -0.03, 0.14, 0.37], "900 K": [-0.28, -0.12, 0.08, 0.33]}, "conductivity_mass_in_electron_masses": {"300 K": [0.39, 0.4, 0.47, 1.3], "600 K": [0.44, 0.45, 0.56, 1.5], "900 K": [0.62, 0.64, 0.77, 1.9]}, "seebeck_mass_in_electron_masses": {"300 K": [0.4, 0.4, 0.41, 0.67], "600 K": [0.42, 0.43, 0.49, 0.7], "900 K": [0.51, 0.52, 0.58, 0.74]}, "highest_power_factor_over_relaxation_time_1e10_W_per_m_K2_s": {"300 K": 2.8, "600 K": 7.3, "900 K": 12}, "doping_at_that_power_factor_per_cm3": {"300 K": 4e+20, "600 K": 9e+19, "900 K": 2e+20}, "seebeck_coefficient_at_that_power_factor_microvolt_per_K": {"300 K": -44, "600 K": -124, "900 K": -150}, "with_a_coefficient_of_at_least_100_microvolt_per_K": {"highest_power_factor_over_relaxation_time_1e10_W_per_m_K2_s": {"300 K": 2.7}, "doping_at_that_power_factor_per_cm3": {"300 K": 2e+19}, "seebeck_coefficient_at_that_power_factor_microvolt_per_K": {"300 K": -136}}, "gap_of_these_bands_eV": 0.64}, "ground_state": {"method": "r²SCAN+rVV10", "program": "dft", "energy_above_hull_meV_per_atom": 0, "magnetic_order": "none"}, "notes_on_the_results": {"notes": ["The undoped crystal's own electrons and holes change the coefficient by 10 μV/K or more up to 10¹⁸ per cm³ at 900 K, and the second set's often at heavier doping and lower temperature too. Those values hang on the gap, and on giving electrons and holes the same relaxation time. r²SCAN usually makes a gap too narrow. HSE06 gives these bands a gap of 0.82 eV.", "The bands have a gap of 0.64 eV, against a gap of 0.91 eV without spin–orbit coupling.", "Within 0.3 eV of their bottom, the conduction bands have minima at Γ (one valley), at a point near k = (0, 0, 0.42) (one valley, 0.28 eV higher) and at the zone-boundary point k = (0, 0, 0.5) (one valley, 0.29 eV higher). Here k is in the reciprocal axes of the conventional cell. Valleys with a barrier of under 15 meV between them count as one.", "The highest power factor is sought among the dopings of 10¹⁷ to 10²¹ per cm³ that give the coefficient the carriers' own sign, and leave the Fermi level within 0.5 eV of the gap. At 300 K its coefficient is under 100 μV/K in size, so the carriers' own conduction of heat would leave a poor thermoelectric."]}, "run_times": {"this_property": ["r²SCAN single point, 2 runs (16 atoms): 8 s (24 k-points) and 53 s (100 k-points) on 4 vCPUs.", "r²SCAN single point with band energies, 2 runs (16 atoms, 24 k-points): 34 s (bands at 27 k-points) and 35 s (bands at 77 k-points) on 4 vCPUs.", "r²SCAN+SOC single point with band energies, 3 runs (16 atoms, 24 k-points): from 1.7 min (bands at 33 k-points) to 2.5 min (bands at 132 k-points) on 16 vCPUs (Intel Xeon), summing to 6.6 min.", "BoltzTraP2, band interpolation and Boltzmann transport (16 atoms, 11 bands, 199 irreducible k-points): 3 s on 4 vCPUs (AMD EPYC).", "BoltzTraP2, band interpolation and search for valleys (16 atoms, 11 bands, 199 irreducible k-points): 2 s on 4 vCPUs (AMD EPYC).", "Together these used 1.9 vCPU-hours."]}}